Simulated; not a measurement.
{"formula": "Y6TcO12", "space_group": "R-3", "property": "effective masses", "method": {"name": "r²SCAN without spin–orbit coupling or phonons, as the bare bands' conductivity masses, averaged over each edge's carriers at 300 K", "program": "The DFT code and BoltzTraP2 26.3.1"}, "notes": ["A carrier's mass is the harmonic mean over directions.", "The distance to the next band is the least at one k-point, among the states within 0.1 eV of the edge.", "A density-of-states mass is that of one band with both spins which would hold as many carriers.", "The moments are held in their order, which a real crystal may have lost at 300 K. Another order, even of nearly the same energy, can halve or double a heavy mass.", "Coordinates of k are in the reciprocal axes of the conventional cell.", "The remaining notes are on the crystal's structure and ground state.", "r²SCAN can choose the wrong magnetic order, or give one to a crystal that really has none."], "caution": "Some of these results are doubtful; see the notes after them.", "values": {"electron_mass_mₑ": 5.1, "electron_masses_by_direction_mₑ": {"in the ab plane": 6.0, "along c": 3.9}, "electron_density_of_states_mass_mₑ": 5.5, "effective_density_of_conduction_states_at_300_K_per_cm3": 3.2e+20, "conduction_bottom_at": "zone-boundary point k = (0.5, 0, 0.5)", "distance_to_the_next_conduction_band_of_its_spin_eV": 0.0, "distance_to_the_conduction_bottom_of_the_other_spin_eV": 0.41, "hole_mass_mₑ": 8.2, "hole_masses_by_direction_mₑ": {"in the ab plane": 30, "along c": 3.3}, "hole_density_of_states_mass_mₑ": 11, "effective_density_of_valence_states_at_300_K_per_cm3": 8.9e+20, "valence_top_at": "zone-boundary point k = (0.5, 0, 0.5)", "distance_to_the_next_valence_band_of_its_spin_eV": 1.03, "distance_to_the_valence_top_of_the_other_spin_eV": 1.11}, "structure": {"cell": {"a": 9.744, "c": 9.316}, "sites": [["Y", "18f", 0.0428, 0.2549, 0.6445], ["Tc", "3a", 0, 0, 0], ["O", "18f", 0.0325, 0.2239, 0.4007], ["O", "18f", 0.0392, 0.1839, 0.8893]], "relaxed_in": "r²SCAN", "starting_structure": "a calculated one from the Open Quantum Materials Database"}, "ground_state": {"method": "r²SCAN", "program": "dft", "energy_above_hull_meV_per_atom": 6, "magnetic_order": "ferromagnetic", "kind_of_order_is_decided_in_this_method": false}, "notes_on_the_results": {"notes": ["The gap of these bands, 0.36 eV, is well under HSE06's, 1.64, but HSE06 can overstate the gaps of such compounds, so either may be the nearer.", "The real crystal may be a metal, without these band edges.", "The remaining notes are on the crystal's structure and ground state.", "The magnetic order is undecided, since the lowest states are too close to rank with confidence.", "The gap depends on the order: in r²SCAN and on the same k-points, another state, with opposed spins and no net moment, has a gap that is 0.11 eV wider.", "Without a U, the gap in r²SCAN of a compound with moments on an open d shell can be several times too narrow."], "on_the_method": {"known_error": "We have no test on magnets or on bands as narrow as its electrons' and holes', whose masses depend strongly on the functional, and whose real carriers often hop as small polarons."}}, "run_times": {"this_property": ["r²SCAN single point with band energies, 5 runs (19 atoms, 160 k-points, spin-polarised): from 8 s (bands at 46 k-points) to 83 s (bands at 320 k-points) on 16 vCPUs, summing to 3.5 min.", "BoltzTraP2, band interpolation and Boltzmann transport (19 atoms, 5 bands, 316 irreducible k-points): 5 s on 4 vCPUs (Intel Xeon).", "Together these used 56 vCPU-minutes."]}}